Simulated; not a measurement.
{"series": "Ti(N(CH3)2)2Cl2* → Ti(N(CH3)2)2Cl* + Cl* on C54-TiSi₂(111)", "what_changes": "the layer that covers the face", "about": "These values are gathered from the members' own records, and the series may have further members that aren't given here. A pair of members is compared in the methods that have both. The methods disagree on it if two put it in opposite orders, each by more than any stated margin, and it's otherwise too close to tell if one is within that margin. Signs are counted likewise. A percentage is null where the mean size is within the margin. Agreement between methods doesn't show that they're right.", "quantities": [{"quantity": "the top above the free molecule, in eV", "methods_and_checks": ["Plane-wave PAW DFT. rev-vdW-DF2 made the structures and vibrations, from starts that learned potentials proposed, and r²SCAN+rVV10, optB88-vdW and RPBE are single points on those structures. optB88-vdW is close kin to rev-vdW-DF2, so their agreement shows little. RPBE has no dispersion, so it binds large fragments too weakly, to the slab and to each other. A star marks what is adsorbed. Energies are electronic, with no zero-point energy unless they say so. PET-MAD ran with D3 dispersion. A covered cell keeps its whole layer, and no barrier to getting through that is counted. Against 15 barriers of small molecules on Ru, Rh, Ir and NiAl, derived from measurements (three are those of functionals that match molecular beams, one of them RPBE), the mean absolute error was 0.41 eV (46% of the mean size) in rev-vdW-DF2, 0.50 (55%) in r²SCAN+rVV10, 0.35 (39%) in optB88-vdW and 0.16 (18%) in RPBE. On average rev-vdW-DF2 put the 7 from the gas 0.56 eV (77%) too low, the 5 splittings on the surface 0.29 eV (31%) too low and the 3 recombinations 0.28 eV (22%) too high. In rev-vdW-DF2, 29 differences between them of over 0.2 eV (0.87 on average) were 58% off, and 86% had the right sign. So rev-vdW-DF2 missed our pass mark (0.2 eV and 25%, with differences under 50% off and 85% right in sign). RPBE met it. Trends between faces are barely tested. No measured case had a halogen, a precursor or a large ligand, or was on Mo or a silicide. That check is of clean faces. Among spectators only two values were checked, water's binding among O on Ru and CO's barrier to burning among O on Rh (with 0.44 of a layer, against the measured 0.5), and the mean absolute error was 0.18 eV (20% of the mean size) in rev-vdW-DF2, 0.33 (37%) in r²SCAN+rVV10, 0.18 (21%) in optB88-vdW and 0.27 (30%) in RPBE. These are too few for a pass."], "members": [{"member": "none", "rev-vdW-DF2": -0.88, "r²SCAN+rVV10": -0.89, "optB88-vdW": -0.94, "RPBE": 1.08}, {"member": "N(CH3)2*, 5 in the cell, or 3.7 a nm²", "note": "Its own record lists doubts. ", "rev-vdW-DF2": 1.4, "r²SCAN+rVV10": 1.34, "optB88-vdW": 1.15, "RPBE": 4.21}, {"member": "I*, 7 in the cell, or 5.1 a nm²", "note": "Its own record lists doubts. ", "rev-vdW-DF2": -0.24, "r²SCAN+rVV10": -0.29, "optB88-vdW": -0.49, "RPBE": 1.53}, {"member": "CH3*, 10 in the cell, or 7.3 a nm²", "note": "Its own record lists doubts. ", "r²SCAN+rVV10": 1.24, "optB88-vdW": 0.75, "RPBE": 2.89}, {"member": "Cl*, 12 in the cell, or 8.8 a nm²", "note": "Its own record lists doubts. ", "r²SCAN+rVV10": 1.51, "optB88-vdW": 1.07, "RPBE": 3.67}, {"member": "Si*, 12 in the cell, or 8.8 a nm²", "rev-vdW-DF2": -0.31, "r²SCAN+rVV10": -0.28, "optB88-vdW": -0.46, "RPBE": 1.1}, {"member": "H*, 19 in the cell, or 13.9 a nm²", "note": "Its own record lists doubts.", "rev-vdW-DF2": 0.3, "r²SCAN+rVV10": 0.4, "optB88-vdW": 0.11, "RPBE": 1.79}, {"member": "Ti*, 24 in the cell, or 17.6 a nm²", "note": "Its own record lists doubts.", "rev-vdW-DF2": -4.4, "r²SCAN+rVV10": -4.61, "optB88-vdW": -4.48, "RPBE": -2.16}]}]}